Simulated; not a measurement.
{"formula": "Rb2U3TcO12", "space_group": "R-3m", "property": "magnetic ground state among collinear orders", "method": {"name": "r²SCAN", "program": "dft", "known_error": "On insulators without a U in our tests, it told rightly whether a magnet has a net moment or is an antiferromagnet in 124 of 135, missed measured ordered moments by 0.4 μB on average, and gave an order to 9 of 22 that really have none. Its competing phases and elements may have used any of our builds. Put on one zero, their energies agreed within 0.13 meV per atom in nine of ten, but about one magnetic run in fifty ended in another state."}, "notes": ["The moments are spins alone, and a site's is that within a sphere whose radius is about 0.4 of its atom's shortest bond. That holds only a third to three quarters of a 4d or 5d ion's spin.", "The values with spin–orbit coupling rest on a further run, with no atom moved and the spins started along c. All the others leave it out.", "With spin–orbit coupling a gap in r²SCAN is usually too narrow, so it needn't be nearer the real one than the gap without."], "caution": "Some of these results are doubtful; see the notes after them.", "values": {"magnetic_order": "ferromagnetic", "kind_of_order_is_decided_in_this_method": false, "net_moment_μB_per_formula_unit": 3.0, "magnetisation_T": 0.11, "site_moments_μB": {"U": 0.1, "Tc": 1.58}, "with_spin_orbit": {"sizes_of_spin_moments_μB": {"Tc": 1.57}, "net_spin_moment_μB_per_formula_unit": 2.96}, "without_it_on_the_same_k_points": {"sizes_of_spin_moments_μB": {"Tc": 1.58}, "net_spin_moment_μB_per_formula_unit": 3.0}, "list_of_orders": [{"order": "spins opposed in 1/3 of the Tc–Tc pairs at 7.54 Å", "energy_meV_per_magnetic_atom": -0.2}, {"order": "parallel spins", "energy_meV_per_magnetic_atom": 0}, {"order": "spins opposed in 2/3 of the Tc–Tc pairs at 7.54 Å", "energy_meV_per_magnetic_atom": 2.7}, {"order": "spins opposed in 5/6 of the Tc–Tc pairs at 7.54 Å", "energy_meV_per_magnetic_atom": 5.6}, {"order": "spins opposed in all of the Tc–Tc pairs at 7.54 Å", "energy_meV_per_magnetic_atom": 8.5}]}, "structure": {"cell": {"a": 7.867, "c": 18.056}, "sites": [["Rb", "6c", 0, 0, 0.3677], ["U", "9d", 0.5, 0, 0.5], ["Tc", "3a", 0, 0, 0], ["O", "18h", 0.1206, 0.8794, 0.9388], ["O", "18h", 0.1275, 0.8725, 0.1947]], "relaxed_in": "r²SCAN", "starting_structure": "a calculated one from the Alexandria database"}, "ground_state": {"method": "r²SCAN", "program": "dft", "energy_above_hull_meV_per_atom": 43}, "notes_on_the_results": {"notes": ["By their coarse meshes of k-points, the list's energies can be several meV off.", "The magnetic order is undecided, since the lowest states are too close to rank with confidence. One of them has opposed spins and no net moment, and the values are for another.", "No state is clearly lower than this one, of those found from six collinear starts. The list's distances and energies, per Tc, are from rougher runs with fewer k-points, on the structure relaxed from parallel spins. With the full k-points, and relaxed only where that promised a gain, the best other state lies 0.1 meV per Tc lower. That is so slight that parallel spins are shown by convention. The gap depends on the order: in r²SCAN and on the same k-points, another state, with opposed spins and no net moment, has a gap that is 0.06 eV wider. In the rougher runs, an opposed order at +2.7 meV per Tc has a gap in r²SCAN that is 0.13 eV wider than parallel spins'. The list leaves out the state without moments, which lies at +1321.", "Without a U, the gap in r²SCAN of a compound with moments on an open d shell can be several times too narrow."]}}